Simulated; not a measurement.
{"formula": "CaGeO3", "space_group": "Pnma", "property": "effective masses", "method": {"name": "r²SCAN without spin–orbit coupling or phonons, as the bare bands' conductivity masses, averaged over each edge's carriers at 300 K", "program": "The DFT code and BoltzTraP2 26.3.1", "known_error": "In our tests against HSE06 with spin–orbit coupling, r²SCAN's mean masses were 8% off for the electrons of 12 semiconductors and 13% off for the holes of nine, which were mostly too light."}, "notes": ["A carrier's mass is the harmonic mean over directions.", "The distance to the next band is the least at one k-point, among the states within 0.1 eV of the edge.", "Coordinates of k are in the reciprocal axes of the conventional cell.", "The remaining notes are on the crystal's structure and ground state.", "A real form can lie above another if it is made at high pressure or temperature. DFT can also misrank two forms, as r²SCAN puts rutile above anatase, and hcp Co above bcc.", "The gap in r²SCAN is typically 20 to 30% too narrow, by our tests."], "structure": {"cell": {"a": 5.286, "b": 7.449, "c": 5.261}, "sites": [["Ca", "4c", 0.035, 0.25, 0.493], ["Ge", "4a", 0, 0, 0], ["O", "4c", 0.4882, 0.25, 0.5676], ["O", "8d", 0.2145, 0.5351, 0.7137]], "relaxed_in": "r²SCAN", "starting_structure": "a calculated one from the Materials Project"}, "values": {"electron_mass_mₑ": 0.51, "electron_masses_by_direction_mₑ": {"along a": 0.43, "along b": 0.52, "along c": 0.6}, "electron_density_of_states_mass_mₑ": 0.51, "effective_density_of_conduction_states_at_300_K_per_cm3": 9.1e+18, "conduction_bottom_at": "Γ", "distance_to_the_next_conduction_band_eV": 2.9, "hole_mass_mₑ": 2.0, "hole_masses_by_direction_mₑ": {"along b": 1.8, "along c": 1.9, "along a": 2.6}, "hole_density_of_states_mass_mₑ": 3.9, "effective_density_of_valence_states_at_300_K_per_cm3": 1.9e+20, "valence_top_at": "zone-boundary point k = (0.5, 0, 0.5)", "distance_to_the_next_valence_band_eV": 0.0}, "ground_state": {"method": "r²SCAN", "program": "dft", "energy_above_hull_meV_per_atom": 65, "magnetic_order": "none"}, "notes_on_the_results": {"notes": ["Two bands meet at the valence top.", "The remaining notes are on the crystal's structure and ground state.", "The crystal lies 65 meV per atom above another structure of this formula, one from the Materials Project in space group I4_1/a."]}, "run_times": {"this_property": ["r²SCAN single point with band energies, 5 runs (20 atoms, 54 k-points): from 6 s (bands at 60 k-points) to 15 s (bands at 320 k-points) on 16 vCPUs (AMD EPYC), summing to 64 s.", "r²SCAN single point with band energies (20 atoms, 54 k-points, bands at 19 k-points): 10 s on 4 vCPUs (AMD EPYC).", "BoltzTraP2, band interpolation and Boltzmann transport (20 atoms, 7 bands, 568 irreducible k-points): 18 s on 4 vCPUs (AMD EPYC).", "Together these used 19 vCPU-minutes."]}}